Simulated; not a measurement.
{"formula": "LaMgAg4In2", "space_group": "R-3m", "property": "orbital make-up of the electronic states", "method": {"name": "r²SCAN, with Löwdin's projections of the states", "program": "our DFT code", "known_error": "In our tests on 61 crystals, our DFT code and VASP agreed within 0.05 eV on a centre and 1 point on a share nine times in ten, but another choice of orbitals often changes a share by 10 to 60% of itself, and typically moves a centre by 0.1 eV, or by 0.3 for an early metal's d and 0.7 for a metal's p."}, "notes": ["Our DFT code projects the states on free atoms' orbitals, made orthogonal by Löwdin's method, and our own script averages over energy, so counts and shares are approximate.", "A shell's centre is the mean energy of the middle 80% of its filled states, over all its element's atoms, and its marks are the means around their 10% and 90% points. Its count includes its share of the bonds, so a formally empty shell has one too.", "Energies are from the Fermi level, and states are counted down to −12 eV, or −17 for La 5d, In 5s and In 5p. A shell may have gaps between its marks, so its centre is a mean and needn't be a level. Weight in a distant band can pull a mark far out, and the centre too.", "Densities of states are of both spins, and are converged to about 5%, except beside narrow peaks and in dips. Those at the Fermi level are averaged over about 0.1 eV, so beside a steep edge they take in its tail.", "The rest of the states lies in shells that aren't named, such as most elements' outer s, or in no orbital, as between the atoms. Most metals' empty p shells aren't projected on, so their neighbours' counts and shares take in part of that weight.", "The d shell of La is wide enough to take in part of the neighbours' states, so its weight in the filled states and at the Fermi level can be too high.", "The f shell of La is empty in the free atom, so its count is mixed in from other states, and its weight in the filled states and at the Fermi level depends much on the projection.", "These states are calculated without spin–orbit coupling, which would split In 5p."], "structure": {"cell": {"a": 4.715, "c": 27.019}, "sites": [["La", "3a", 0, 0, 0], ["Mg", "3b", 0, 0, 0.5], ["Ag", "6c", 0, 0, 0.1348], ["Ag", "6c", 0, 0, 0.3988], ["In", "6c", 0, 0, 0.246]], "relaxed_in": "r²SCAN", "starting_structure": "a calculated one from the Alexandria database"}, "values": {"filled_shells": {"La 5d": {"electrons_per_atom": 2.2, "centre_eV": -1.8, "lower_mark_eV": -5.8, "upper_mark_eV": -0.2}, "La 4f": {"electrons_per_atom": 0.1, "centre_eV": -1.75, "lower_mark_eV": -5.4, "upper_mark_eV": -0.2}, "Ag 4d": {"electrons_per_atom": 9.8, "centre_eV": -5.18, "lower_mark_eV": -5.8, "upper_mark_eV": -4.4}, "In 5s": {"electrons_per_atom": 1.4, "centre_eV": -5.78, "lower_mark_eV": -7.7, "upper_mark_eV": -1.7}, "In 5p": {"electrons_per_atom": 2.8, "centre_eV": -2.42, "lower_mark_eV": -5.8, "upper_mark_eV": -0.4}}, "states_at_the_fermi_level_per_eV_per_atom": 0.47, "mean_states_per_eV_per_atom_in_ranges_from_the_fermi_level": {"−1.5 to 0 eV": 0.43, "−0.3 to 0 eV": 0.5, "0 to 0.3 eV": 0.41, "0 to 1.5 eV": 0.36}, "shares_at_the_fermi_level_percent": {"In 5p": 38, "La 5d": 34, "Ag 4d": 6, "La 4f": 2, "In 5s": 2, "the rest": 17}, "states_at_the_fermi_level_per_eV_per_atom_of_its_element": {"La 5d": 1.3, "La 4f": 0.089, "Ag 4d": 0.061, "In 5s": 0.039, "In 5p": 0.71}}, "ground_state": {"method": "r²SCAN", "program": "our DFT code", "energy_above_hull_meV_per_atom": 63, "magnetic_order": "none"}, "notes_on_the_results": {"notes": ["Within 1.5 eV of the Fermi level the density of states, per eV and atom and averaged over about 0.1 eV, is highest (0.50) at −0.30 eV. Within 1.5 eV of the Fermi level it is lowest (0.24) at +0.75 eV."]}, "run_times": {"this_property": ["Our DFT code, r²SCAN single point with density of states (8 atoms, 9×9×9 k-mesh, 16×16×16 k-mesh for the density of states): 33 s on 16 vCPUs (AMD EPYC)."]}}